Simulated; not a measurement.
{"formula": "K2ZnPo2", "space_group": "Ibam", "property": "relaxed structure and formation energy", "method": {"name": "r²SCAN+rVV10", "program": "our DFT code", "known_error": "On compounds with a large volume per atom in our tests, it missed measured formation enthalpies by 0.06 eV per atom and volumes by 1.7% on average."}, "notes": ["A learned potential took the relaxation's first steps, and DFT finished it. No distortion of lower symmetry was looked for, except any that an order of spins or orbitals brings, so the crystal may be unstable against one.", "The values with spin–orbit coupling rest on a further run, with no atom moved. All the others leave it out. In our tests on six compounds, our DFT code and VASP differed by 0.01 eV per atom on average in the coupling's effect on the formation energy.", "The hull is built from a list of measured and predicted phases of these elements, in the same method. Most of those were relaxed by a learned potential and then loosely by DFT, which in a few left the potential's cell as it was.", "Without spin–orbit coupling, which lowers free atoms of Tl, Pb, Bi and Po, the cohesive energy is too high.", "The density takes Po's mass number as 209.", "Our list of phases has no other structure of this formula, so none was compared.", "Nearly all the compounds of Po from which the hull is built are copies of like elements' compounds, so a missing competing phase is likelier than usual.", "Polonium has no stable isotope, so this crystal is radioactive.", "Without spin–orbit coupling, the gap in r²SCAN+rVV10 of a compound of Pb, Bi or Po can be far wider than the real one, as it is in PbTe and Bi₂Te₃.", "With spin–orbit coupling a gap in r²SCAN+rVV10 is usually too narrow, so it needn't be nearer the real one than the gap without."], "structure": {"cell": {"a": 7.366, "b": 14.282, "c": 7.067}, "sites": [["K", "8j", 0.1871, 0.3615, 0], ["Zn", "4a", 0, 0, 0.25], ["Po", "8j", 0.1973, 0.1101, 0]], "relaxed_in": "r²SCAN+rVV10", "before_relaxation": {"source": "a guess, made by putting other elements into another crystal's structure, with its cell estimated from like compounds, by learned potentials and a fit to DFT's volumes", "space_group": "Ibam", "cell": {"a": 7.403, "b": 14.288, "c": 7.101}, "sites": [["K", "8j", 0.1872, 0.3605, 0], ["Zn", "4a", 0, 0, 0.25], ["Po", "8j", 0.1954, 0.1086, 0]]}}, "values": {"formation_energy_eV_per_atom": -0.844, "energy_above_hull_meV_per_atom": 0, "cohesive_energy_eV_per_atom": 2.53, "band_gap_eV": 1.76, "gap_is_direct": true, "least_direct_gap_eV": 1.76, "density_g_per_cm3": 5.02, "volume_Å3_per_atom": 37.17, "magnetic_order": "none", "formation_energy_with_spin_orbit_eV_per_atom": -0.767, "band_gap_with_spin_orbit_eV": 1.1, "least_direct_gap_with_spin_orbit_eV": 1.1, "dimensions_of_bonding": 3, "is_polar": false, "nearest_neighbours_Å": {"Zn–Po": 2.78, "K–Zn": 3.51}, "neighbours": {"K": "2 Zn at 3.51 Å, 6 Po at 3.59 to 3.78 Å and 2 K at 4.48 Å", "Zn": "4 Po at 2.78 Å and 4 K at 3.51 Å", "Po": "2 Zn at 2.78 Å (79° apart) and 6 K at 3.59 to 3.78 Å"}, "shortest_distances_of_other_pairs_Å": {"Zn–Zn": 3.53}, "lowest_mixture_of_other_formulas": [{"formula": "K6ZnPo4", "space_group": "P6_3mc", "share_of_atoms": 0.733, "formation_energy_eV_per_atom": -0.978, "structure_is_by_analogy": true}, {"formula": "ZnPo", "space_group": "F-43m", "share_of_atoms": 0.267, "formation_energy_eV_per_atom": -0.272}], "energy_above_that_mixture_meV_per_atom": -54}, "notes_on_the_results": {"notes": ["The formation energy is relative to bcc K, hcp Zn and simple cubic Po.", "The relaxed crystal is itself among the listed phases, one built by analogy with a form of K₂ZnTe₂.", "No moments survive from a start with parallel spins.", "The band gap is direct, at Γ."]}, "run_times": {"relaxation_and_ground_state": ["The learned potential PET-MAD, first guess at the structure, which DFT may not use (10 atoms): 11 s on 4 vCPUs (AMD EPYC).", "Our DFT code, r²SCAN+rVV10 single point, 2 runs (10 atoms): 19 s (16 k-points) and 57 s (32 k-points, spin-polarised) on 4 vCPUs (AMD EPYC).", "Our DFT code, r²SCAN+rVV10 relaxation (10 atoms, 32 k-points, 13 steps): 3.7 min on 4 vCPUs (AMD EPYC).", "Our DFT code, r²SCAN+rVV10 relaxation (10 atoms, 120 k-points, 2 steps): 26 s on 16 vCPUs (Intel Xeon).", "Our DFT code, r²SCAN+rVV10 single point with band energies, 2 runs (10 atoms, 32 k-points): 22 s (bands at 4 k-points) and 28 s (bands at 30 k-points) on 4 vCPUs (AMD EPYC).", "Our DFT code, r²SCAN+rVV10+SOC single point with band energies, 2 runs (10 atoms, 16 k-points): 40 s (bands at 10 k-points) and 2.4 min (with a search for the band edges over many further k-points) on 16 vCPUs (AMD EPYC).", "Together these used 80 vCPU-minutes."]}}